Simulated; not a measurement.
{"formula": "Ta2Ni", "space_group": "I4/mcm", "property": "lattice thermal conductivity", "of": {"temperature_K": 300}, "method": {"name": "the phonons' Boltzmann equation with three-phonon, four-phonon and isotope scattering but none by electrons, and wave-like tunnelling between branches, on forces from r²SCAN", "program": "The DFT code, phono3py 4.13 and FourPhonon 1.3, with our own scripts for the force constants", "known_error": "In our test on six metals, against the lattice's part in published calculations that have the electrons' scattering, three came within 15% and three were about 2 to 4 times too high, and four carbides and nitrides that we checked for their high values were 4 to 9 times too high."}, "notes": ["The conductivity is a mean over directions, for the perfect lattice as it is at 0 K, whether or not that survives to this temperature.", "The force constants were fitted to the forces in 108 randomly displaced supercells, without the long-range forces of Born charges, which need a gap.", "In r²SCAN the crystal has no gap, or one of under 0.1 eV. Heat that electrons carry, which is most of a good metal's, is left out, and so is their scattering of phonons. In our test, InAs, InSb and black phosphorus, whose calculated gaps are under 0.1 eV, came within 13% of their measured conductivities. Cu, TiC and θ-TaN came within 15% of the lattice's part in published calculations that have that scattering, but W was 4 times as high. Al was about 2 to 3.5 times as high as published even without it.", "The strongest bonds set the cubic forces' share, which says little of a loosely held atom.", "The carriers' medians are weighted by the heat that each mode carries, and that of the free path needn't be the product of the other two. These medians follow whichever modes still carry the heat, so more scattering can raise them.", "Branches are counted from the lowest at each wavevector.", "The phonons' mesh has 2,106 wavevectors, and a listed mode's share of the heat is that of all its equivalent wavevectors together. The modes nearest Γ also stand for the longer waves that the mesh misses, so their shares, and those of the lowest frequencies, depend on the mesh.", "The grains' walls are taken to scatter every phonon.", "The heat capacity and the diffusivity too are the vibrations' alone.", "The supercells' electrons are smeared by 0.2 eV, which weakens any anomaly that comes from the Fermi surface.", "Wavevectors q are in the reciprocal axes of the conventional cell.", "The values leave out spin–orbit coupling."], "caution": "Some of these results are doubtful; see the notes after them.", "values": {"conductivity_W_per_m_K": 19, "conductivity_by_axis_W_per_m_K": {"a": 17, "b": 17, "c": 24}, "isotopically_pure_conductivity_W_per_m_K": 20, "conductivity_in_100_nm_grains_W_per_m_K": 11, "lattice_thermal_diffusivity_mm2_per_s": 7.6, "isochoric_heat_capacity_MJ_per_m3_K": 2.53, "heat_carriers": {"median_free_path_nm": 53, "median_speed_km_per_s": 2.3, "median_lifetime_ps": 26, "percent_of_heat_capacity_that_carries_half_the_heat": 2.6}, "frequency_below_which_heat_is_carried_cm-1": {"50%": 74, "90%": 198}, "percent_of_heat_by_frequency_cm-1": {"0 to 50": 31, "50 to 100": 40, "100 to 150": 16, "150 to 200": 4, "200 to 250": 4, "250 to 300": 4, "over 300": 1}, "percent_of_heat_by_branch": {"1": 19, "2": 20, "3": 30, "4": 4, "5": 3, "6": 4, "7 to 18": 21}, "modes_that_carry_the_most_heat": [{"branch": 3, "at": "q = (1/9, 0, 0)", "equivalent_wavevectors": 4, "frequency_cm-1": 29, "speed_km_per_s": 4.8, "lifetime_ps": 240, "percent_of_heat": 4.8}, {"branch": 3, "at": "q = (1/9, 0, 1/13)", "equivalent_wavevectors": 8, "frequency_cm-1": 38, "speed_km_per_s": 4.7, "lifetime_ps": 83, "percent_of_heat": 2.6}, {"branch": 3, "at": "q = (0, 0, 1/13)", "equivalent_wavevectors": 2, "frequency_cm-1": 26, "speed_km_per_s": 4.9, "lifetime_ps": 220, "percent_of_heat": 2.0}, {"branch": 2, "at": "q = (1/9, 0, 1/13)", "equivalent_wavevectors": 8, "frequency_cm-1": 21, "speed_km_per_s": 2.5, "lifetime_ps": 190, "percent_of_heat": 1.8}, {"branch": 3, "at": "q = (2/9, 1/9, 1/13)", "equivalent_wavevectors": 16, "frequency_cm-1": 66, "speed_km_per_s": 4.2, "lifetime_ps": 42, "percent_of_heat": 1.6}, {"branch": 3, "at": "q = (1/9, 1/9, 1/13)", "equivalent_wavevectors": 8, "frequency_cm-1": 47, "speed_km_per_s": 4.5, "lifetime_ps": 57, "percent_of_heat": 1.5}, {"branch": 3, "at": "q = (1/9, 1/9, 0)", "equivalent_wavevectors": 4, "frequency_cm-1": 40, "speed_km_per_s": 4.6, "lifetime_ps": 90, "percent_of_heat": 1.4}, {"branch": 2, "at": "q = (1/9, 0, 0)", "equivalent_wavevectors": 4, "frequency_cm-1": 15, "speed_km_per_s": 2.5, "lifetime_ps": 200, "percent_of_heat": 1.1}], "heat_capacity_weighted_anharmonic_linewidth_percent_of_frequency": 0.41, "cubic_forces_at_classical_thermal_displacements_percent_of_harmonic": 11, "four_phonon_percent_of_heat_carrying_phonons_scattering": 5, "tunnelling_percent_of_conductivity": 0}, "structure": {"cell": {"a": 6.19, "c": 4.84}, "sites": [["Ta", "8h", 0.1591, 0.6591, 0], ["Ni", "4a", 0, 0, 0.25]], "relaxed_in": "r²SCAN", "starting_structure": "a measured one from the Crystallography Open Database"}, "ground_state": {"method": "r²SCAN", "program": "dft", "energy_above_hull_meV_per_atom": 0, "magnetic_order": "none"}, "notes_on_the_results": {"notes": ["Its phonons live so long that scattering by electrons, which is left out, may well dominate. So the conductivity may be several times too high, and fall too fast with temperature.", "The conductivity would be 6% higher without four-phonon scattering, and 4% lower in the relaxation-time approximation.", "Our own correction for the longest sound waves, which phono3py's mesh samples poorly, gives 8% of the conductivity.", "A separate calculation of its harmonic spectrum, by frozen waves, found no imaginary mode at its own wavevectors."]}, "run_times": {"this_property": ["Drawing of randomly displaced supercells: 1 s on 4 vCPUs (AMD EPYC).", "r²SCAN single point, 98 runs: from 13 s (18 atoms, 75 k-points) to 2.7 min (30 atoms, 98 k-points) on 16 vCPUs, summing to 65 min.", "r²SCAN single point, 14 runs (18 atoms): from 27 s (50 k-points) to 38 s (60 k-points) on 4 vCPUs (AMD EPYC), summing to 7.5 min.", "phono3py and FourPhonon, phonon Boltzmann transport with three-phonon scattering and randomly sampled four-phonon processes, after a fit of force constants to given forces (6 atoms, 2,106 three-phonon q-points): 2.2 min on 16 vCPUs (AMD EPYC).", "Together these used 18 vCPU-hours."]}}